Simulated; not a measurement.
{"formula": "HoNiSb", "space_group": "F-43m", "property": "Mössbauer parameters", "of": {"nucleus": "121Sb"}, "method": {"name": "r²SCAN", "program": "our DFT code", "known_error": "In our tests its isomer shifts missed 16 measured ones by 0.5 mm/s on average, and its quadrupole couplings missed 83 measured ones of various elements, three of them Sb's, by 10% in the median."}, "notes": ["The parameters are for atoms at rest. Velocities are for the γ ray of 37.13 keV.", "The isomer shift is against InSb, from the density at the nucleus by a straight line that is fitted to the measured shifts of 16 sites. In our tests that line put InSb itself at +0.47 mm/s, and not at zero. How well it ranks similar crystals hasn't been tested. Any hyperfine field from the 4f moments of Ho is left out.", "The values leave out spin–orbit coupling.", "The remaining notes are on the crystal's structure and ground state.", "Ho is calculated as trivalent, with its 4f electrons held in the core, so their moment and levels are left out. Its PAW file is pslibrary's, regenerated with an added f projector that was set by agreement with VASP.", "The ground state's values with spin–orbit coupling are our DFT code's without it, plus the changes that VASP finds in r²SCAN, since our DFT code can't add it with our PAW files that hold 4f electrons in the core."], "caution": "The crystal's structure or ground state is in some doubt; see the notes after the results.", "values": {"sites": {"Sb": {"isomer_shift_mm_per_s": 2.23, "quadrupole_coupling_mm_per_s": 0}}}, "structure": {"cell": {"a": 6.288}, "sites": [["Ho", "4a", 0, 0, 0], ["Ni", "4c", 0.25, 0.25, 0.25], ["Sb", "4b", 0.5, 0.5, 0.5]], "relaxed_in": "r²SCAN", "starting_structure": "a measured one from the Crystallography Open Database"}, "ground_state": {"method": "r²SCAN", "program": "our DFT code", "energy_above_hull_meV_per_atom": 0, "magnetic_order_without_4f_moments": "none"}, "notes_on_the_results": {"notes": ["By Löwdin's projections, Sb's valence shell holds 1.49 s and 3.81 p electrons. These counts move charge from anions to cations, so they compare only between sites with like neighbours, and to about 0.03 electron. In a few test crystals an s electron was worth about −19 mm/s of shift, and a p electron +1.", "The remaining notes are on the crystal's structure and ground state.", "Learned potentials relaxed some other structures of this formula and put them higher, and DFT didn't calculate them, so one may still be lower.", "Without spin–orbit coupling, a narrow gap in r²SCAN of a compound of Sb, Te, Hg or Tl can be too wide as well as too narrow."]}, "run_times": {"this_property": ["Our DFT code, r²SCAN single point with electric field gradients (3 atoms, 9×9×9 k-mesh): 6 s on 4 vCPUs (AMD EPYC).", "Our DFT code, r²SCAN single point (3 atoms, 9×9×9 k-mesh): 5 s on 4 vCPUs (AMD EPYC).", "Together these used 44 vCPU-seconds."]}}